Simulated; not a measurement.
{"series": "dissociative adsorption, as the face changes (reaction: AlCl₃(g) → AlCl₂* + Cl*; crystal: AlN; cover of the other sites: none)", "what_changes": "the face", "about": "These values are gathered from the members' own records, and the series may have further members that aren't given here. A pair of members is compared in the methods that have both. The methods disagree on it if two put it in opposite orders, each by more than any stated margin, and it's otherwise too close to tell if one is within that margin. Signs are counted likewise. A percentage is null where the mean size is within the margin. Agreement between methods doesn't show that they're right.", "quantities": [{"quantity": "the adsorption energy, in eV", "methods_and_checks": ["Plane-wave PAW DFT on slabs in VASP 6.6.1, with no zero-point terms. A learned potential proposed the structures, r²SCAN+rVV10 converged them, and any other method is a single point on those. This sort of step missed our check against measurements. Against 3 measured activation energies of hydrides' and HCl's sticking on Si(001) and Ge(001), with zero-point terms added and the lowest of our mechanisms for each, r²SCAN+rVV10 was off by 0.33 eV on average (98% of their mean size), and too low in each. On the same structures the error was 0.26 eV (77%) in HSE06-D3(BJ), 0.21 eV (62%) in rev-vdW-DF2, 0.19 eV (57%) in RPBE. An apparent activation energy of sticking is only a rough measure of the saddle's energy from the gas. These checks, and any counts of repeated searches, are from calculations in our DFT code, another code. On our DFT code's structures for 81 cases, VASP's barriers and energies differed from that code's by a mean 0.016 eV in r²SCAN+rVV10 (1.4% of their mean size), by 0.009 eV or less in HSE06-D3(BJ) and RPBE (under 1%), and by 0.031 eV in rev-vdW-DF2 (3%). In the 38 quickest of 64 cases that were repeated whole, r²SCAN+rVV10's values differed by a median 0.013 eV (1%). But three of those searches ended with another path or site, and had values up to fourfold, or 1.5 eV, apart. RPBE has no dispersion term, so can put a state that dispersion binds, as it does a large adsorbed molecule, far too high. The methods' agreement is therefore also counted without it."], "members": [{"member": "(000-1)-2×2 with metal adatoms, at an adatom and the nearest rest atom (bare Al and bare N)", "r²SCAN+rVV10": -5.37, "HSE06-D3(BJ)": -5.75, "rev-vdW-DF2": -5.04, "RPBE": -3.97}, {"member": "(11-20), at two bonded surface atoms (bare Al and bare N)", "r²SCAN+rVV10": -3.87, "HSE06-D3(BJ)": -4.1, "rev-vdW-DF2": -3.56, "RPBE": -2.36}], "agreement": {"margin": 0.03, "all methods but RPBE": {"on_each_member's_sign": {"agree": 2, "disagree": 0}, "on_each_pair's_order": {"agree": 1, "disagree": 0}}, "all methods": {"on_each_member's_sign": {"agree": 2, "disagree": 0}, "on_each_pair's_order": {"agree": 1, "disagree": 0}}, "HSE06-D3(BJ) against r²SCAN+rVV10": {"on_each_member's_sign": {"agree": 2, "disagree": 0}, "on_each_pair's_order": {"agree": 1, "disagree": 0}, "mean_difference": -0.305, "mean_absolute_difference_as_percent_of_the_mean_size": 6.6, "mean_absolute_difference_in_changes_between_members_as_percent_of_their_mean_size": 10.0}, "rev-vdW-DF2 against r²SCAN+rVV10": {"on_each_member's_sign": {"agree": 2, "disagree": 0}, "on_each_pair's_order": {"agree": 1, "disagree": 0}, "mean_difference": 0.32, "mean_absolute_difference_as_percent_of_the_mean_size": 6.9, "mean_absolute_difference_in_changes_between_members_as_percent_of_their_mean_size": 1.3}, "RPBE against r²SCAN+rVV10": {"on_each_member's_sign": {"agree": 2, "disagree": 0}, "on_each_pair's_order": {"agree": 1, "disagree": 0}, "mean_difference": 1.46, "mean_absolute_difference_as_percent_of_the_mean_size": 31.5, "mean_absolute_difference_in_changes_between_members_as_percent_of_their_mean_size": 7.3}}}, {"quantity": "the reaction energy, in eV", "methods_and_checks": ["Plane-wave PAW DFT on slabs in VASP 6.6.1, with no zero-point terms. A learned potential proposed the structures, r²SCAN+rVV10 converged them, and any other method is a single point on those. This sort of step missed our check against measurements. Against 3 measured activation energies of hydrides' and HCl's sticking on Si(001) and Ge(001), with zero-point terms added and the lowest of our mechanisms for each, r²SCAN+rVV10 was off by 0.33 eV on average (98% of their mean size), and too low in each. On the same structures the error was 0.26 eV (77%) in HSE06-D3(BJ), 0.21 eV (62%) in rev-vdW-DF2, 0.19 eV (57%) in RPBE. An apparent activation energy of sticking is only a rough measure of the saddle's energy from the gas. These checks, and any counts of repeated searches, are from calculations in our DFT code, another code. On our DFT code's structures for 81 cases, VASP's barriers and energies differed from that code's by a mean 0.016 eV in r²SCAN+rVV10 (1.4% of their mean size), by 0.009 eV or less in HSE06-D3(BJ) and RPBE (under 1%), and by 0.031 eV in rev-vdW-DF2 (3%). In the 38 quickest of 64 cases that were repeated whole, r²SCAN+rVV10's values differed by a median 0.013 eV (1%). But three of those searches ended with another path or site, and had values up to fourfold, or 1.5 eV, apart. RPBE has no dispersion term, so can put a state that dispersion binds, as it does a large adsorbed molecule, far too high. The methods' agreement is therefore also counted without it."], "members": [{"member": "(000-1)-2×2 with metal adatoms, at an adatom and the nearest rest atom (bare Al and bare N)", "r²SCAN+rVV10": -6.1, "HSE06-D3(BJ)": -6.56, "rev-vdW-DF2": -5.71, "RPBE": -4.89}, {"member": "(11-20), at two bonded surface atoms (bare Al and bare N)", "r²SCAN+rVV10": -2.57, "HSE06-D3(BJ)": -2.93, "rev-vdW-DF2": -2.37, "RPBE": -1.1}], "agreement": {"margin": 0.03, "all methods but RPBE": {"on_each_member's_sign": {"agree": 2, "disagree": 0}, "on_each_pair's_order": {"agree": 1, "disagree": 0}}, "all methods": {"on_each_member's_sign": {"agree": 2, "disagree": 0}, "on_each_pair's_order": {"agree": 1, "disagree": 0}}, "HSE06-D3(BJ) against r²SCAN+rVV10": {"on_each_member's_sign": {"agree": 2, "disagree": 0}, "on_each_pair's_order": {"agree": 1, "disagree": 0}, "mean_difference": -0.41, "mean_absolute_difference_as_percent_of_the_mean_size": 9.5, "mean_absolute_difference_in_changes_between_members_as_percent_of_their_mean_size": 2.8}, "rev-vdW-DF2 against r²SCAN+rVV10": {"on_each_member's_sign": {"agree": 2, "disagree": 0}, "on_each_pair's_order": {"agree": 1, "disagree": 0}, "mean_difference": 0.295, "mean_absolute_difference_as_percent_of_the_mean_size": 6.8, "mean_absolute_difference_in_changes_between_members_as_percent_of_their_mean_size": 5.4}, "RPBE against r²SCAN+rVV10": {"on_each_member's_sign": {"agree": 2, "disagree": 0}, "on_each_pair's_order": {"agree": 1, "disagree": 0}, "mean_difference": 1.34, "mean_absolute_difference_as_percent_of_the_mean_size": 30.9, "mean_absolute_difference_in_changes_between_members_as_percent_of_their_mean_size": 7.4}}}]}